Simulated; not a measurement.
{"formula": "CuCoF4", "space_group": "I4/mcm", "property": "electric field gradients and quadrupole couplings", "method": {"name": "r²SCAN+U (U = 2.3 eV on Co)", "program": "dft", "known_error": "In our tests on 74 crystals, none a known magnet or with a U, 83 quadrupole couplings lay typically 10% from the measured ones, but small ones can be far off, and in four salts with nearly degenerate d orbitals Fe's Mössbauer splittings were mostly 1.6 to 3 times too large."}, "notes": ["The gradients are for atoms at rest. Vzz is the tensor's principal value of largest size. A coupling is the size of eQVzz/h, for the isotope's tabulated quadrupole moment Q (Stone, IAEA, INDC(NDS)-0833, 2021).", "The gradients are those of the magnetic state, whose order, uneven filling of the orbitals or slight distortion can give a site a gradient or an asymmetry that the structure's symmetry forbids. Where it makes a site's atoms differ, the largest is given. An NQR line leaves out the hyperfine field of that order, which would split it.", "The remaining notes are on the crystal's structure and ground state.", "r²SCAN+U can choose the wrong magnetic order, or give one to a crystal that really has none."], "caution": "Some of these results are doubtful; see the notes after them.", "structure": {"cell": {"a": 5.041, "c": 9.966}, "sites": [["Cu", "4d", 0, 0.5, 0], ["Co", "4a", 0, 0, 0.25], ["F", "16l", 0.1948, 0.6948, 0.1316]], "relaxed_in": "r²SCAN+U (U = 2.3 eV on Co)", "starting_structure": "a calculated one from the Alexandria database"}, "values": {"sites": {"Cu": {"Vzz_1e21_V_per_m2": -17.4, "asymmetry": 0.04, "Vzz_axis": "at right angles to c", "isotope": "63Cu", "quadrupole_coupling_size_MHz": 92.6, "highest_NQR_line_MHz": 46.3}, "Co": {"Vzz_1e21_V_per_m2": 1.59, "asymmetry": 0.0, "isotope": "59Co", "quadrupole_coupling_size_MHz": 16.2, "highest_NQR_line_MHz": 3.47}, "F": {"Vzz_1e21_V_per_m2": -7.3, "asymmetry": 0.93}}}, "ground_state": {"method": "r²SCAN+U", "program": "dft", "energy_above_hull_meV_per_atom": 45, "magnetic_order": "ferrimagnetic"}, "notes_on_the_results": {"notes": ["Among the atoms of Cu, Vzz lies along 2 different directions.", "By Löwdin's projections, Cu's d orbitals hold 9.19 electrons, and dxy + dx²−y² − (dxz + dyz)/2 − dz² is −0.72, with z along the axis of Vzz. These counts move charge from anions to cations, so they compare only between sites with like neighbours, and to about 0.03 electron. A positive imbalance makes Vzz more positive, but uneven p orbitals, which aren't counted, often outweigh it.", "Where the asymmetry is near 1, Vzz's sign and axis say little.", "The remaining notes are on the crystal's structure and ground state.", "Another structure of this formula, one from OQMD in space group Cmmm, lies 26 meV per atom below the crystal.", "The electrons with a U may settle in several states, and this is the lowest that a search found in this cell.", "The crystal has moments on Cu, which has no U, and in our tests on such compounds the gap in r²SCAN+U was typically a third of HSE06's."]}, "run_times": {"this_property": ["r²SCAN+U single point with electric field gradients (12 atoms, 288 k-points, spin-polarised): 30 s on 4 vCPUs (AMD EPYC).", "r²SCAN+U single point (12 atoms, 288 k-points, spin-polarised): 31 s on 4 vCPUs (AMD EPYC).", "Together these used 4.1 vCPU-minutes."]}}